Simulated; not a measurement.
{"formula": "V3O4F2", "space_group": "P-1", "property": "refractive index and optical absorption", "method": {"name": "r²SCAN+U by independent particles, moved to HSE06's gap, without excitons, local fields, phonons or spin–orbit coupling", "program": "dft", "known_error": "We have no test on magnets, and in our tests on 54 other crystals with direct gaps over 1.2 eV, it missed the refractive index measured below the gap by 3% on average."}, "notes": ["HSE06 can hold up moments and open a false gap in a compound that is really a metal, as many with one d electron or a mixed valence are.", "The onsets share the error of HSE06's gap. In our tests on seven magnetic oxides of Ti or V, HSE06's gap was 0.9 to 2.2 eV wider than the measured one.", "Coordinates of k are in the reciprocal axes of the conventional cell.", "The remaining notes are on the crystal's structure and ground state.", "In our tests on oxides, the gap in r²SCAN with a U missed measured ones by 0.5 eV on average, and was about as often too wide as too narrow.", "r²SCAN+U can choose the wrong magnetic order, or give one to a crystal that really has none."], "caution": "Some of these results are doubtful; see the notes after them.", "values": {"refractive_index_at_long_wavelengths": 2.51, "electronic_permittivity": 6.28, "refractive_index_at_589_nm": 3.18, "refractive_index_at_589_nm_by_polarisation": {"at 48° from b": 2.59, "at 39° from a": 2.92, "at 25° from c": 3.91}, "birefringence_at_long_wavelengths": 0.584, "birefringence_at_589_nm": 1.32, "abbe_number": null, "onset_of_direct_absorption_at_1_per_μm_eV": 1.79, "onset_above_band_gap_eV": 0.05, "onset_of_direct_absorption_at_10_per_μm_eV": 1.88, "direct_absorption_at_589_nm_per_μm": 24, "efficiency_of_an_ideal_solar_cell_0.5_μm_thick_by_direct_absorption_percent": 26.4}, "structure": {"cell": {"a": 5.508, "b": 5.517, "c": 6.975, "alpha": 73.51, "beta": 73.53, "gamma": 75.98}, "sites": [["V", "1a", 0, 0, 0], ["V", "1b", 0, 0, 0.5], ["V", "2i", 0.3295, 0.3288, 0.1703], ["V", "2i", 0.3799, 0.2887, 0.6653], ["O", "2i", 0.1055, 0.104, 0.6996], ["O", "2i", 0.2353, 0.2347, 0.9632], ["O", "2i", 0.3624, 0.9707, 0.3324], ["O", "2i", 0.4313, 0.4378, 0.3716], ["F", "2i", 0.0364, 0.6346, 0.6695], ["F", "2i", 0.3039, 0.6966, 0.0002]], "relaxed_in": "r²SCAN+U (U = 1 eV on V)", "starting_structure": "a calculated one from the Materials Project"}, "ground_state": {"method": "r²SCAN+U", "program": "dft", "energy_above_hull_meV_per_atom": 26, "magnetic_order": "ferromagnetic"}, "notes_on_the_results": {"notes": ["Every transition is moved up by 1.22 eV, which makes the least direct gap 1.77 eV, as in HSE06. The band gap in HSE06 is 1.74 eV, and without phonons nothing is absorbed between the two.", "The transition across r²SCAN+U's least direct gap, at the zone-boundary point k = (0, 0.5, 0), is forbidden or nearly so: its Kane energy 2|p|²/m is under 0.01 eV. No transition at that point up to 3.0 eV higher has a mean Kane energy of 1 eV.", "The polarisations' onsets lie close together: their spread, from where one reaches 1 per μm to where all do, is 0.07 eV.", "Up to 9 eV, the mean ε₂, smoothed by 0.1 eV, has peaks of 6.7 at 2.2 eV, 4.2 at 5.8 eV and 4.9 at 8.7 eV.", "Light of 589 nm lies above the direct gap, so the index there is the real part of a complex one, which we haven't tested and which can change fast with the wavelength. The mean index doesn't rise from 656 nm to 486, where it is 3.50 and 2.36, so it has no Abbe number.", "Sunlight (AM1.5G) offers 21.5 mA/cm² above the band gap of 1.74 eV, of which a film 500 nm thick on a mirror, with no reflection at its front, absorbs 20.0. With only the radiative loss of a perfect absorber with that gap, a film's efficiency would be 26.4%. That is as uncertain as the absorption near the edge.", "The shift exceeds the gap that it corrects, so the strength of the absorption near the edge is uncertain. Where that absorption is strong, the index is uncertain too, even at long wavelengths. In a magnet one shift for all transitions is crude, and those within an ion's own shell, which colour many such crystals, are missing.", "The remaining notes are on the crystal's structure and ground state.", "Another structure of this formula, one from the Materials Project in space group Pmn2_1, lies 25 meV per atom below the crystal."]}, "run_times": {"this_property": ["HSE06 single point with band energies (18 atoms, 45 k-points, bands at 12 k-points, spin-polarised): 2.4 min on 16 vCPUs (Intel Xeon).", "r²SCAN+U single point with independent-particle optics (18 atoms, 288 k-points, 158 bands, k·p interpolation between the k-points, spin-polarised): 2.2 min on 16 vCPUs (Intel Xeon).", "r²SCAN+U single point with independent-particle optics (18 atoms, 288 k-points, 1 k-point for the optics, 53 empty bands, spin-polarised): 2.3 min on 16 vCPUs (Intel Xeon).", "Together these used 1.8 vCPU-hours."]}}